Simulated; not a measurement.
{"formula": "LiCu3TiS4", "space_group": "P-43m", "property": "the paramagnet's gap, local moments and mass enhancement, from its d electrons' repulsion", "method": {"name": "DFT+DMFT, starting from the crystal as relaxed in r²SCAN", "program": "w2dynamics 1.1.5; Quantum ESPRESSO 7.5; TRIQS 4.0.2", "settings": {"double_counting": "fixed", "kelvin": 600, "anion_u": true}, "run_in": "r²SCAN+DMFT at 600 K with a fixed double counting", "by_quantity": ["band gap: r²SCAN+DMFT at 600 K with a fixed double counting, paramagnetic"], "in_general": "Dynamical mean-field theory solves open d shells' density–density repulsion by quantum Monte Carlo, without magnetic order, spin–orbit coupling or correlations between atoms. It starts from DFT, with a fixed U lowering anions' p levels. U is from linear response (±0.5 eV), and J 70% of the atom's. Gaps are mostly within 1 eV of measurement (Fe₂O₃'s is nearly doubled), γ within about threefold. Some Mott insulators stay metallic. Its bands are r²SCAN's, or PBEsol's if that loop fails, lets a d count run away or loses a high spin. In our tests its gaps on r²SCAN's and PBEsol's bands differed by up to about 0.8 eV, either way. On r²SCAN's its γ was lower in 9 of 10 metals, typically by 15%, and so further below measurement in 8. On r²SCAN's bands over a third of the high-spin oxides of Mn, Fe and Co didn't settle, and so got no values. On PBEsol's, the fluoride MnF₂'s gap is 2 to 4 eV too narrow. Quantum ESPRESSO gives the bands and U. TRIQS gives the orbitals and lattice sums, and w2dynamics the Monte Carlo, which TRIQS repeats. Our own scripts run the loop, fit the self-energy, and derive gaps, masses and γ.", "caveats": ["A broad band may give none, though it holds many states. The gap is found from a self-energy that is continued from imaginary frequencies, so gaps that differ by under about 0.4 eV may differ only by noise.", "Hund's coupling, the double counting and the use of a U on anions were chosen here to suit measured gaps, masses and heat capacities, perhaps including this crystal's."]}, "structure": {"cell": {"a": 5.475}, "sites": [["Li", "1a", 0, 0, 0], ["Cu", "3c", 0, 0.5, 0.5], ["Ti", "1b", 0.5, 0.5, 0.5], ["S", "4e", 0.2603, 0.2603, 0.2603]], "relaxed_in": "r²SCAN", "starting_structure": "a calculated one, made by putting other elements into a structure from the Materials Project or the Crystallography Open Database and relaxing it with the learned potential PET-OMat"}, "values": {"paramagnet's_state_by_DMFT_(insulator_semimetal_bad_metal_damped_metal_or_Fermi_liquid)": "insulator", "paramagnet's_gap_by_DMFT_in_eV": 1.7, "magnetic_ions'_share_of_the_states_at_the_poorer_edge_of_the_gap_by_DMFT_taken_as_0_if_there_is_no_gap_or_a_wide_band_sets_it_in_%": 0, "mass_enhancement_by_DMFT": null, "electronic_heat_capacity_coefficient_γ_by_DMFT_per_formula_unit_in_mJ/(mol_K²)": null, "paramagnet's_largest_lasting_local_moment_along_one_axis_by_DMFT_in_μB": 0.1, "largest_instantaneous_local_moment_along_one_axis_by_DMFT_in_μB": 1.52}, "notes_on_the_results": {"notes": ["DFT+DMFT of the paramagnet at 600 K, by w2dynamics and TRIQS on Quantum ESPRESSO's r²SCAN bands without spin (with a GGA's pseudopotentials). The p levels are lowered by a fixed U, from linear response in other compounds: 3 eV on S. The d shells have U from linear response in PBEsol and J at 70% of the free atom's: 4.0 and 0.57 eV for Ti. Those of Cu have too few states just above or just below the Fermi level to count as open, and were left as bands. The double counting is fixed at the bands' own d counts, which holds the shells near those, in place of the density's feedback.", "The paramagnet is an insulator, with a gap of 1.7 eV, where the bands have a gap of 1.8 eV. In their nearest 0.5 eV, the main bodies of states are 6% Ti d on the filled side and 63% Ti d on the empty one.", "Ti's d shell holds 2.69 electrons with its share of the bonds (2.75 in the bands), and that number fluctuates by ±1.02. Electrons in each orbital, lowest level first: e 0.53 × 2; t₂ 0.54 × 3.", "Ti's moment is 1.52 μB at any instant, as a root mean square along one axis, and 0.05 μB of that lasts rather than being screened. Its d states peak at about +1.3 eV from the middle of the gap. Peaks that lie over 1 eV away are rough, and may merge. A broad band may give none, though it holds many states. The gap is found from a self-energy that is continued from imaginary frequencies, so gaps that differ by under about 0.4 eV may differ only by noise."]}, "run_times": {"this_calculation": ["Quantum ESPRESSO, DFPT@PBEsol linear-response Hubbard U with its ground state (9 atoms, 1 perturbed atom, coarse k- and q-meshes): 3.7 min on 16 vCPUs (AMD EPYC)."]}}